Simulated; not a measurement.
{"formula": "Sb2SeS2", "space_group": "Pnma", "property": "refractive index and optical absorption", "method": {"name": "r²SCAN+rVV10 by independent particles, moved to HSE06's gap, without excitons, local fields, phonons or spin–orbit coupling", "program": "dft", "known_error": "In our tests on 54 crystals with direct gaps over 1.2 eV, it missed the refractive index measured below the gap by 3% on average, while Abbe numbers were about a quarter too high, and absorption near the edge was often only half the measured."}, "notes": ["If p, d or f levels of Sb form a band edge, spin–orbit coupling mixes them, which can brighten a weak or forbidden transition, though not one that parity forbids, and can shrink the spread between polarisations.", "Coordinates of k are in the reciprocal axes of the conventional cell.", "The remaining notes are on the crystal's structure and ground state.", "Without spin–orbit coupling, a narrow gap in r²SCAN+rVV10 of a compound of Sb, Te, Hg or Tl can be too wide as well as too narrow."], "caution": "The crystal's structure or ground state is in some doubt; see the notes after the results.", "values": {"refractive_index_at_long_wavelengths": 4.27, "electronic_permittivity": 18.2, "refractive_index_at_589_nm": 3.61, "refractive_index_at_589_nm_by_polarisation": {"along a": 3.9, "along b": 3.46, "along c": 4.03}, "birefringence_at_long_wavelengths": 2.184, "birefringence_at_589_nm": 0.57, "abbe_number": null, "onset_of_direct_absorption_at_1_per_μm_eV": 0.89, "onset_above_band_gap_eV": 0.16, "onset_of_direct_absorption_at_10_per_μm_eV": 1.1, "direct_absorption_at_589_nm_per_μm": 35, "efficiency_of_an_ideal_solar_cell_0.5_μm_thick_by_direct_absorption_percent": 21.7}, "structure": {"cell": {"a": 8.658, "b": 5.49, "c": 11.823}, "sites": [["Sb", "4c", 0.138, 0.25, 0.2345], ["Sb", "4c", 0.1504, 0.25, 0.9054], ["Se", "4c", 0.3411, 0.25, 0.0732], ["S", "4c", 0.3635, 0.25, 0.7662], ["S", "4c", 0.4018, 0.25, 0.3962]], "relaxed_in": "r²SCAN+rVV10", "starting_structure": "a calculated one from the Alexandria database"}, "ground_state": {"method": "r²SCAN+rVV10", "program": "dft", "energy_above_hull_meV_per_atom": 89, "magnetic_order": "none"}, "notes_on_the_results": {"notes": ["Every transition is moved up by 0.21 eV, which makes the least direct gap 0.84 eV, as in HSE06. The band gap in HSE06 is 0.73 eV, and without phonons nothing is absorbed between the two.", "The transition across r²SCAN+rVV10's least direct gap, at a point near k = (0, 0.48, 0), is weak: its Kane energy 2|p|²/m is 0.54 eV, as a mean over polarisations (0.00 along a, 1.6 along b and 0.00 along c). The first transition at that point whose mean Kane energy is 1 eV or more lies 0.17 eV higher.", "Some polarisation reaches 1 per μm at 0.88 eV, and at 0.98 eV all of them do, a spread of 0.09 eV. By axis, it is first reached at 0.95 eV along a, 0.88 eV along b and 0.98 eV along c.", "Up to 8 eV, the mean ε₂, smoothed, has peaks of 21 at 1.4 eV, 13 at 2.3 eV and 15 at 3.4 eV.", "Light of 589 nm lies above the direct gap, so the index there is the real part of a complex one, which we haven't tested and which can change fast with the wavelength. The mean index doesn't rise from 656 nm to 486, where it is 3.46 and 3.21, so it has no Abbe number.", "Sunlight (AM1.5G) offers 58.7 mA/cm² above the band gap of 0.73 eV, of which a film 500 nm thick on a mirror, with no reflection at its front, absorbs 52.1 by direct transitions. With only the radiative loss of a perfect absorber with that gap, a film's efficiency would be 21.7%.", "The onsets share the error of HSE06's gap. In our tests on 27 semiconductors to which it gave under 1 eV, HSE06 missed the measured gap by 0.2 eV on average.", "The remaining notes are on the crystal's structure and ground state.", "Another structure of this formula, one built by analogy with a form of Sb₂Te₂Se, in space group R-3m, whose strongest bonds, judged by their lengths, form layers, lies 13 meV per atom below the crystal."]}, "run_times": {"this_property": ["HSE06 single point with band energies (20 atoms, 32 k-points, bands at 3 k-points): 56 s on 32 vCPUs (AMD EPYC).", "r²SCAN+rVV10 single point with independent-particle optics, 2 runs (20 atoms, 60 k-points): 24 s (1 k-point for the optics, 31 empty bands) and 7.0 min (100 empty bands) on 16 vCPUs (AMD EPYC).", "Together these used 2.5 vCPU-hours."]}}